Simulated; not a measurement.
{"title": "the first reaction of Cl• near the Ge–Ge chain bond of (*Ge)(*GeF)₂GeF, on Ge(110), with one F on each top Ge atom", "sort": "an etchant's first reaction at a bond", "process": "chemical etching, by neutral molecules or atoms in a vacuum, with no ions, light or solvent", "equation": "the surface + Cl(g) → Cl (on the site's own Ge49), with the surface's Ge45–Ge49 parted", "notation": "A star marks an atom that is bound to the rest of the solid, a dot a dangling bond, and (g) one molecule or atom in the gas.", "surface": "Ge(110), with one F on each top Ge atom. It was made from the H-ended face, with F in place of each H.", "molecules": ["Cl, chlorine atom"], "method": {"slab": "The slab was cut from the bulk crystal, with 5 atomic layers and an H-capped back. The lowest layer and its H are held. For this record DFT relaxed all but the 24 held atoms of the slab's 84 (Ge₆₀H₁₂F₁₂), in a periodic cell of 12.00 by 11.31 Å at 90° (1.36 nm²) that is 25 Å high.", "dft": "Plane-wave PAW DFT, with a cutoff of 570 eV (around which the plane waves fade out), a 2×2 mesh of k-points shifted from Γ by 0.5 and 0.5 of a step, Gaussian smearing of 0.01 eV and a dipole correction. Each gas is one molecule in a box, at the same cutoff. Structures were converged on r²SCAN+rVV10's own forces, to 0.03 eV/Å unless a doubt says otherwise, by our optimiser, in which a learned potential only chooses the next point. Each energy is then a single point with a search for lower electronic states, magnetic ones included. The values in HSE06-D3(BJ), rev-vdW-DF2 and RPBE are such single points on r²SCAN+rVV10's structures, and not those methods' own minima or saddles. RPBE has no dispersion term, so can put a state that dispersion binds, as it does a large adsorbed molecule, far too high.", "search": "Paths were searched with the potential PET-MAD (PET-MAD-S 1.6, learned from r²SCAN without spin), with D3(BJ) added. From 3 choices of reacting atoms it relaxed 80 poses with the bonds half made, tried to climb from 2 of them to saddles, and drove the bonds from 26 other starts, and found 2 paths, repeats included. The choices were of these sorts: at the reacting atom; at its neighbour. One of the lowest paths was then tried in DFT. A lower path, or another reaction altogether, may exist. Any barrier between the gas and the path's start wasn't searched for in DFT. Beside those counts, a second search from 22 new starts, with another learned potential, offered DFT one further path. Paths that begin after some other reaction were refused. That was so for 24 of the first search's tries, so another reaction may come first.", "clusters": "A value “on a cluster” is the slab's in HSE06-D3(BJ), plus the named method's less HSE06-D3(BJ)'s on H15ClFGe7, which is cut from each structure around the reacting atoms, with H on its 15 cut bonds. A gas is its own cluster. Those runs are the DFT code's, all-electron and scalar-relativistic, with the functionals in x2c-TZVPPall with added diffuse functions, and with no counterpoise correction. Whatever the cluster leaves out, such as most of a molecule's binding by dispersion, stays the hybrid's. As a test of the cut, the change from r²SCAN+rVV10 to HSE06-D3(BJ) in the reaction energy differs by 0.07 eV between cluster and slab, or 4% of that value.", "zero_point_terms": "They are harmonic, from the vibrations of 6 atoms at and around the reacting bonds, with all the others held.", "warnings": "The optimiser's points go through the program's interface for dynamics, which can warn of a trajectory's energy whenever the search jumps to an unrelated structure. A real change of electronic state at a given structure shows against its single point, and is then listed as a doubt."}, "known_errors": ["For five abstractions of H from silanes and germane by H or Br atoms in the gas, whose measured activation energies are 0.03 to 0.22 eV, r²SCAN+rVV10 and HSE06-D3(BJ) gave no barrier, and CCSD(T) on r²SCAN+rVV10's paths was 67% too low, so all missed our mark. The highest step of one atom's removal didn't predict the measured activation energies of eight whole etches of Si and SiO₂, and missed our mark. Three of those, all by halogens or their atoms, had a stage for which no path to a stable product was found, and the other five were off by 0.8 eV on average (about 80%).", "In a random 44 steps with a whole barrier, a harder search from another seed moved that by a mean 0.04 eV (3%), and lowered no highest saddle by over 0.05 eV, but in two it found only a barrier 0.3 or 0.5 eV (5 or 48%) higher. Of eight with a partial or stray path, it lowered one by 1.05 eV (75% of those barriers' mean). Of 11 with no barrier, it gave a saddle in one. ", "Energies are electronic ones, extrapolated to no smearing, with no zero-point, thermal or entropy terms and no spin–orbit coupling. They hold for this slab and coverage, and the slab's size wasn't varied for this case.", "Only this bond was searched, so the etchant may react more easily at another. "], "doubts": ["Semilocal DFT spreads an unpaired electron too widely, which usually lowers a radical's barriers, and can remove them.", "Spin–orbit coupling is left out. It lowers a free halogen atom more than a bound one, so energies from the gas are too low, slightly for Cl and most for I.", "Some of these results are doubtful; see the notes after them."], "reacting_bonds": {"mechanism_searched": "A search for the cleavage of just this bond found no path from the whole etchant and surface. So this one asked only for the radical's binding to either of its atoms, and the equation tells what followed.", "how_the_search_began": "at the reacting atom", "bonds_to_form": ["Ge49–Cl85"]}, "outcome": "No barrier was found along this path. DFT followed it downhill to the reacted state. It starts 0.17 eV below the reactants apart, with the gas's nearest atom 3.4 Å from one of the surface's.", "values": [{"quantity": "barrier from the path's start to its end", "definition": "No saddle was found, in r²SCAN+rVV10. The other methods didn't test that.", "eV": {"r²SCAN+rVV10": 0.0}}, {"quantity": "reaction energy", "definition": "The energy of the path's end less that of the reactants apart. It's negative where the step releases energy. The product is the minimum in which this path ends, and may not be the lowest.", "eV": {"r²SCAN+rVV10": -1.88, "HSE06-D3(BJ)": -1.7, "rev-vdW-DF2": -1.92, "RPBE": -1.6, "ωB97M-V on a cluster": -1.74}, "agreement": "The slab's 3 methods with dispersion agree on the sign, and span 0.22 eV, or 12% of r²SCAN+rVV10's value. RPBE, without dispersion, has the same sign as r²SCAN+rVV10.", "zero_point_term_to_add_eV": {"r²SCAN+rVV10": 0.02}}], "states": {"about": "All of these are r²SCAN+rVV10's, unless a key names another method. An atom's number is its place in the cell, and a bonded neighbour is any atom within about 1.3 times the sum of the covalent radii, which at a saddle can be a mere contact. Energies count from the surface before the step, with any arriving gas far away. Bader's charges are left out where their basins were doubtful, and on a slab with covalent bonds between like atoms, where their signs can mislead. Löwdin's are on another scale, and are too positive by the electrons that their orbitals miss, as their mean shows. Atoms' moments are Hirshfeld's. A slab's gap and edges are those of the whole thin slab at its k-points, surface states and underside included, so they aren't the material's own. Those points omit Γ, so they can overstate even the slab's gap, and serve only to compare states. The dipole is the whole cell's, and is positive where its positive end is on top.", "in_order": [{"state": "the surface before the step", "is": "a minimum", "bonded_neighbours_Å": {"Ge49": "F73 1.73, Ge57 2.43, Ge55 2.43, Ge45 2.45"}, "loewdin_charges_e": {"Ge49": 0.57, "mean of all atoms": 0.03}, "gap_eV": {"r²SCAN+rVV10": 2.06, "HSE06-D3(BJ)": 2.45}, "band_edges_from_the_vacuum_eV": {"r²SCAN+rVV10": {"highest_filled": -7.53, "lowest_empty": -5.47}, "HSE06-D3(BJ)": {"highest_filled": -7.82, "lowest_empty": -5.37}}, "dipole_e_Å": -1.92}, {"state": "the arriving gas", "is": "an atom of Cl", "bonded_neighbours_Å": {"Cl85": "none"}, "loewdin_charges_e": {"Cl85": 0.01, "mean of all atoms": 0.01}, "moments_muB": {"molecule": 1.0, "Cl85": 1.0}}, {"state": "the path's start", "is": "no minimum, but the point from which DFT's free relaxation began, as the potential's search placed it", "energy_eV": -0.17, "lengths_Å": {"Ge49–Cl85": 4.0}}, {"state": "the path's end", "is": "a minimum", "energy_eV": -1.88, "lengths_Å": {"Ge49–Cl85": 2.11}, "bonded_neighbours_Å": {"Ge49": "F73 1.76, Cl85 2.11, Ge55 2.45, Ge57 2.45", "Cl85": "Ge49 2.11"}, "loewdin_charges_e": {"Ge49": 0.82, "Cl85": -0.14, "mean of all atoms": 0.03}, "moments_muB": {"cell": 1.0, "Ge45": 0.47}, "gap_eV": {"r²SCAN+rVV10": 0.88, "HSE06-D3(BJ)": 1.23}, "dipole_e_Å": -1.75, "other_bonds_since_the_reactants": "Ge45–Ge49 parted"}]}, "structures": {"about": "Positions in Å of the reacting groups and the atoms that hold them, with the vacuum along +z. The minima and saddles are r²SCAN+rVV10's. The slab is periodic in its plane, so two bonded atoms may be printed a cell apart.", "the path's start": "Ge45 6.00 0.02 13.25; Ge49 6.00 1.44 15.25; Ge55 4.00 2.82 15.24; Ge57 8.00 2.82 15.24; F73 6.00 0.32 16.58; Cl85 6.01 2.61 19.08", "the path's end": "Ge45 6.00 0.01 13.23; Ge49 6.00 2.18 16.30; Ge55 3.92 2.98 15.28; Ge57 8.08 2.98 15.28; F73 6.00 0.44 16.02; Cl85 6.00 2.43 18.40"}, "notes_on_the_results": {"doubts": ["By the path's end, Ge45–Ge49 parted too. The search didn't ask for that, and the energies include it."]}, "run_times": ["r²SCAN+rVV10 relaxation, with the learned potential PET-MAD choosing the steps, 5 runs (84 to 85 atoms): 72 to 4,384 s each on 16 vCPUs (AMD EPYC, Intel Xeon, Intel Xeon 6975P-C).", "r²SCAN+rVV10 single point, with a search for lower electronic states, 7 runs (84 to 85 atoms): 165 to 1,630 s each on 16 vCPUs (AMD EPYC, AMD EPYC 9755, Intel Xeon, Intel Xeon 6975P-C).", "search for the step's paths with the learned potential PET-MAD and D3(BJ), 2 runs (85 atoms): 1,807 to 3,464 s each on 16 vCPUs (AMD EPYC).", "starts for a second search with the learned potential PET-MAD and D3(BJ), 2 runs (85 atoms): 134 to 257 s each on 8 vCPUs (AMD EPYC).", "searches for saddles and their ends with a learned potential, and not DFT, 2 runs (85 atoms): 36 to 123 s each on one shared H100.", "single points on a second search's paths with the learned potential PET-MAD and D3(BJ), 2 runs (85 atoms): 35 to 38 s each on 4 vCPUs (Intel Xeon).", "r²SCAN+rVV10 relaxation of a molecule in the DFT code, with the learned potential PET-MAD choosing the steps (1 atoms): 77 s on 8 vCPUs (AMD EPYC).", "r²SCAN+rVV10 single point of a molecule in the DFT code, with a search for lower electronic states (1 atoms): 131 s on 8 vCPUs (AMD EPYC).", "r²SCAN+rVV10 search for saddles and their ends in the DFT code, with the learned potential PET-MAD choosing the steps, 3 runs (85 atoms): 5,551 to 24,357 s each on 16 vCPUs (AMD EPYC, Intel Xeon Platinum 8488C).", "search for the lowest product with the learned potential PET-MAD and D3(BJ) (85 atoms): 210 s on 16 vCPUs (AMD EPYC).", "rev-vdW-DF2 single point of a molecule in the DFT code, with a search for lower electronic states (1 atoms): 84 s on 8 vCPUs (AMD EPYC).", "RPBE single point of a molecule in the DFT code, with a search for lower electronic states (1 atoms): 26 s on 8 vCPUs (AMD EPYC).", "HSE06-D3(BJ) single point of a molecule in the DFT code, with a search for lower electronic states (1 atoms): 34 s on 8 vCPUs (AMD EPYC).", "rev-vdW-DF2 single point, with a search for lower electronic states, 2 runs (84 to 85 atoms): 173 to 236 s each on 16 vCPUs (AMD EPYC 9755, Intel Xeon 6975P-C).", "RPBE single point, with a search for lower electronic states, 2 runs (84 to 85 atoms): 187 to 192 s each on 16 vCPUs (Intel Xeon, Intel Xeon 6975P-C).", "HSE06-D3(BJ) single point, with a search for lower electronic states, 2 runs (84 to 85 atoms): 31 to 37 s each on one H100.", "r²SCAN+rVV10 force constants by finite differences in the DFT code, 2 runs (84 to 85 atoms): 881 to 2,013 s each on 16 vCPUs (Intel Xeon 6975P-C).", "r²SCAN+rVV10 force constants by finite differences in the DFT code (1 atoms): 99 s on 8 vCPUs (AMD EPYC).", "single points of a molecule or a capped cluster in HSE06-D3(BJ), ωB97M-V, r²SCAN+rVV10, in a triple-zeta basis, in the DFT code, 3 runs (1 to 24 atoms): 4 to 87 s each on 8 vCPUs (AMD EPYC, AMD EPYC 9755, Intel Xeon).", "search for open lines to the bond with the learned potential PET-MAD and D3(BJ) (85 atoms): 408 s on 16 vCPUs (Intel Xeon).", "r²SCAN+rVV10 search for a direct attack in the DFT code, with the learned potential PET-MAD choosing the steps, 6 runs (85 atoms): 3,408 to 12,299 s each on 16 vCPUs (AMD EPYC 9755, Intel Xeon 6975P-C)."]}